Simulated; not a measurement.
{"film": "amorphous In–Ga–Zn oxide (In:Ga:Zn = 3:1:1)", "defect": "an oxygen vacancy", "method": "Plane-wave PAW DFT in VASP 6.6.1, with the potentials In_d, Ga_d_GW, Zn, O and H, at 450 eV, in a periodic amorphous cell of about 72 metal atoms, made self-consistent at the one k-point (¼, ¼, ¼). Each run begins with a rough one in PBEsol, which in a charged cell gives a BRMIX warning, as it starts from neutral atoms. Every run is a single point at a structure that r²SCAN relaxed in our DFT code, in a cell that a learned potential had quenched. A defect's structure is a minimum from a search about one site. It needn't be the lowest there, nor its charge the stable one. The cell has one defect for about 100 O, and a uniform background cancels any charge. Its O are matched to the perfect film's by the least movement, which also names any vacant site, and a distance from the defect is from the nearest of that site and its H. r²SCAN and LAK are meta-GGAs, and HSE06 is a screened hybrid. A hyperfine coupling, as ESR or ENDOR sees it, is between the cell's one unpaired electron and a nucleus, with the atoms at rest, scalar relativity and no spin–orbit coupling. It has an isotropic (Fermi contact) part and a dipolar one, and its principal values include both. The core's polarisation is included for O, and left out for the metals. The nuclear g-factors are 5.586 for ¹H, −0.758 for ¹⁷O, 1.231 for ¹¹⁵In, 1.344 for ⁶⁹Ga and 0.350 for ⁶⁷Zn, from PySCF's table. An atom's spin is that within its own sphere, so the atoms' spins add up to less than one, and H's small sphere holds only about 37% of a neutral H atom's. The spread is the share of the atoms over which the spin lies, by the participation ratio of their spins' sizes. The pattern's standard deviation is that in field of all the ESR lines together, resolved splittings included, from the couplings of all the cell's In, Ga and H, taken as those isotopes, over all directions, at a g of 2 and in a much greater field. It isn't one line's width, and where one nucleus gives most of it, ESR may see separate lines. In, Ga and Zn count as bonded to O within 2.65, 2.35 and 2.5 Å, and to H within 2.45, 2.2 and 2.25, and H to O within 1.3.", "film's_making": "The film is modelled by 8 cubic, periodic and stoichiometric cells of 168 atoms, with no surface and no hydrogen of their own. A learned potential cooled each from a melt, at 10 K/ps from 1,900 to 700 K, at no pressure. r²SCAN relaxed the cells to zero pressure, though a cube keeps a shear stress of about 1 GPa, and aged them: it put a vacancy (neutral, and +2) or a proton at each O, or a hydride beside each metal atom, relaxed, undid that and relaxed again, and kept any form that was over 0.04 eV lower with no O–O or metal–metal bond. A wider search can still find lower ones. A sputtered or ALD film isn't made so, and its structure may differ.", "known_errors": "Such a form is almost never the stable one, and many sites have none. Of about 2,100, 99% lay over the mean of the two neighbouring charges in HSE06, and a neutral H atom by 1.7 to 3.2 eV. In eight small radicals in r²SCAN, each element's largest principal values were on average within 3% of those of PySCF with all electrons. In another, whose spin lies in a p orbital of O, r²SCAN's isotropic part there was 50% too large, and HSE06's 4%. At a Zn with spin in its d shell, the core's term that is left out can exceed the isotropic coupling. In six defects' cells in r²SCAN, four k-points moved the largest isotropic coupling by at most 3%, though in three the gap closed, so a larger cell, which wasn't tried, might not hold the electron so. LAK's and HSE06's values are at r²SCAN's structure, and would differ at their own. No second code has repeated a film.", "lab_check": "Against the largest principal values at ten nuclei, of interstitial Zn in ZnSe, H in CaF₂, muonium in MgO and the radicals ZnH, GaO and InO, HSE06's median miss was 5%, with eight within 30%, which passes our bars of 15% and three quarters. r²SCAN's was 5%, and LAK's 6%. But the only Ga and In among them, in GaO and InO, were 46 and 68% too small in HSE06, 30 and 44% in r²SCAN, and 10 and 12% in LAK. We found no measured coupling of a vacancy, or in a film.", "series": "Hyperfine couplings: oxygen vacancies in amorphous In–Ga–Zn oxide (In:Ga:Zn = 3:1:1)", "cell": {"name": "cell 3, site 71", "atoms_with_no_defect": "In42 Ga14 Zn14 O98", "side_Å": 13.0, "film's_density_g/cm³": 6.27}, "charge": "+1", "metals_about_the_vacant_site_in_the_perfect_film": "In2GaZn", "atoms_within_4_Å_of_the_defect_or_described_below,_by_their_numbers_in_this_cell,_xyz_in_Å": "the vacant site: 0.00 0.00 0.00; Ga 48: -0.51 0.28 -1.80; In 30: 2.13 0.46 0.91; In 23: -1.13 1.33 1.72; Zn 60: -1.09 -2.17 0.52; O 143: -1.84 -0.67 1.57; O 150: -0.81 2.65 0.10; O 96: 0.84 1.06 2.42; O 108: -2.27 0.68 -1.53; O 158: -0.56 -1.47 -2.50; O 102: 2.85 -0.48 -1.00; O 165: 0.37 -3.06 -0.25; O 164: 2.12 -1.61 1.59; O 112: 2.27 2.24 -0.12; O 87: 0.64 1.17 -2.93; In 5: 2.55 -2.57 -0.25; In 7: -3.65 -0.28 -0.10; O 81: -2.91 -2.26 -0.36; In 32: 0.78 3.57 -0.89; O 127: -3.41 1.62 0.84; In 15: 0.57 0.37 -4.90", "about_this_form": ["In r²SCAN this form's highest filled level lies over the conduction edge or within 0.6 eV of it, so in a larger cell the band may take its electrons."], "electrons": "one more than O²⁻, OH⁻, H⁻ and H₂ need", "spin's_spread": {"r²SCAN": 0.077, "LAK": 0.065, "HSE06": 0.06}, "atom_with_the_most_spin_in_its_sphere": {"r²SCAN": "Ga 48", "LAK": "Ga 48", "HSE06": "Ga 48"}, "nuclei,_which_are_any_H_and_the_atoms_with_the_most_spin_or_contact_density": [{"nucleus": "⁶⁹Ga of atom 48", "neighbours": "O at 1.83, 1.84 and 1.88 Å; nearest metal Ga at 3.16 Å", "from_the_defect_Å": 1.89, "in_the_perfect_film": "O at 1.84, 1.84, 1.87 and 1.89 Å; nearest metal Zn at 3.08 Å", "moved_from_there_Å": 0.05, "spin_in_s,_p_and_d": {"r²SCAN": "0.076 0.071 0.007", "LAK": "0.082 0.075 0.007", "HSE06": "0.081 0.075 0.010"}, "isotropic_coupling_MHz": {"r²SCAN": 1489, "LAK": 1627, "HSE06": 1562}, "principal_values_MHz": {"r²SCAN": [1441, 1444, 1581], "LAK": [1572, 1574, 1734], "HSE06": [1511, 1514, 1661]}}, {"nucleus": "¹⁷O of atom 108", "neighbours_(and_how_many_O_each_metal_has)": "Ga at 1.83 Å (3 O), Zn at 2.03 Å (5 O), In at 2.20 Å (6 O), In at 2.64 Å (6 O)", "from_the_defect_Å": 2.82, "in_the_perfect_film": "Ga at 1.84 Å (4 O), Zn at 1.97 Å (4 O), In at 2.21 Å (6 O)", "moved_from_there_Å": 0.08, "spin_in_s,_p_and_d": {"r²SCAN": "0.005 0.036 0.000", "LAK": "0.006 0.041 0.000", "HSE06": "0.006 0.037 0.000"}, "isotropic_coupling_MHz": {"r²SCAN": -48.6, "LAK": -51.2, "HSE06": -53.2}, "principal_values_MHz": {"r²SCAN": [-41.3, -41.4, -63.2], "LAK": [-43.3, -43.6, -66.8], "HSE06": [-45.3, -45.5, -68.7]}}, {"nucleus": "¹⁷O of atom 87", "neighbours_(and_how_many_O_each_metal_has)": "Ga at 1.84 Å (3 O), In at 2.13 Å (5 O), In at 2.41 Å (6 O)", "from_the_defect_Å": 3.22, "in_the_perfect_film": "Ga at 1.87 Å (4 O), In at 2.13 Å (5 O), In at 2.41 Å (6 O)", "moved_from_there_Å": 0.06, "spin_in_s,_p_and_d": {"r²SCAN": "0.006 0.023 0.000", "LAK": "0.007 0.028 0.000", "HSE06": "0.007 0.022 0.000"}, "isotropic_coupling_MHz": {"r²SCAN": -60.4, "LAK": -61.7, "HSE06": -65.7}, "principal_values_MHz": {"r²SCAN": [-55.5, -55.7, -69.9], "LAK": [-56.3, -56.5, -72.3], "HSE06": [-60.5, -60.7, -75.9]}}, {"nucleus": "¹¹⁵In of atom 30", "neighbours": "O at 2.06, 2.08, 2.16, 2.18 and 2.25 Å; nearest metal In at 3.09 Å", "from_the_defect_Å": 2.36, "in_the_perfect_film": "O at 2.09, 2.10, 2.17, 2.20, 2.23 and 2.31 Å; nearest metal In at 3.14 Å", "moved_from_there_Å": 0.2, "spin_in_s,_p_and_d": {"r²SCAN": "0.010 0.005 0.003", "LAK": "0.008 0.004 0.004", "HSE06": "0.012 0.007 0.004"}, "isotropic_coupling_MHz": {"r²SCAN": 297, "LAK": 238, "HSE06": 328}, "principal_values_MHz": {"r²SCAN": [288, 288, 314], "LAK": [228, 228, 257], "HSE06": [317, 317, 349]}}, {"nucleus": "¹¹⁵In of atom 15", "neighbours": "O at 2.12, 2.12, 2.13, 2.19 and 2.27 Å; nearest metal In at 3.10 Å", "from_the_defect_Å": 4.94, "in_the_perfect_film": "O at 2.12, 2.13, 2.13, 2.20 and 2.26 Å; nearest metal In at 3.10 Å", "moved_from_there_Å": 0.05, "spin_in_s,_p_and_d": {"r²SCAN": "0.009 0.002 0.000", "LAK": "0.008 0.002 0.000", "HSE06": "0.009 0.002 0.000"}, "isotropic_coupling_MHz": {"r²SCAN": 276, "LAK": 234, "HSE06": 262}, "principal_values_MHz": {"r²SCAN": [273, 274, 280], "LAK": [231, 231, 239], "HSE06": [259, 259, 267]}}, {"nucleus": "¹¹⁵In of atom 23", "neighbours": "O at 2.04, 2.11, 2.12, 2.13 and 2.46 Å; nearest metal In at 3.33 Å", "from_the_defect_Å": 2.45, "in_the_perfect_film": "O at 2.09, 2.14, 2.14, 2.15, 2.32 and 2.57 Å; nearest metal In at 3.24 Å", "moved_from_there_Å": 0.13, "spin_in_s,_p_and_d": {"r²SCAN": "0.006 0.000 0.000", "LAK": "0.005 -0.001 0.000", "HSE06": "0.007 0.001 0.000"}, "isotropic_coupling_MHz": {"r²SCAN": 193, "LAK": 150, "HSE06": 203}, "principal_values_MHz": {"r²SCAN": [192, 192, 197], "LAK": [148, 149, 154], "HSE06": [200, 201, 208]}}], "ESR_pattern's_standard_deviation_mT": {"whole": {"r²SCAN": 82.6, "LAK": 79.1, "HSE06": 83.7}, "without_the_nucleus_that_adds_most": {"r²SCAN": 57.3, "LAK": 45.0, "HSE06": 55.7}}, "run_times": ["r²SCAN single point with spin, and hyperfine couplings, in VASP (167 atoms): 3,680 s on 16 vCPUs (AMD EPYC).", "LAK single point with spin, and hyperfine couplings, in VASP (167 atoms): 3,663 s on 16 vCPUs (AMD EPYC).", "HSE06 single point with spin, and hyperfine couplings, in VASP (167 atoms): 2,629 s on 32 vCPUs (Intel Xeon)."]}